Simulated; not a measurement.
{"formula": "K2IrCuH6", "space_group": "P-3m1", "property": "Bader charges", "method": {"name": "r²SCAN, with Bader's analysis of the density", "program": "our DFT code", "known_error": "In our tests on over 100 crystals, our DFT code's and VASP's mean charges of an element differed by 0.01 e in the median, and by about 0.3 e at most, in perchlorates, where our DFT code's match a calculation with all the electrons."}, "notes": ["A Bader charge is not an oxidation state: in a salt it's usually smaller, and in an alloy it also counts how the atoms share the space.", "Our own script averages the atoms' charges, and gives any maximum of the density on a bond between two like atoms of a non-metal or metalloid to those atoms.", "The values leave out spin–orbit coupling.", "The remaining notes are on the crystal's structure and ground state.", "The gap in r²SCAN is typically 20 to 30% too narrow, by our tests."], "values": {"mean_charges_e": {"K": 0.82, "Ir": 0.05, "Cu": 0.35, "H": -0.34}, "mean_basin_volumes_Å3": {"K": 22.2, "Ir": 19.3, "Cu": 16.7, "H": 9.6}}, "structure": {"cell": {"a": 5.679, "c": 4.946}, "sites": [["K", "2d", "1/3", "2/3", 0.2369], ["Ir", "1a", 0, 0, 0], ["Cu", "1b", 0, 0, 0.5], ["H", "6i", 0.1371, 0.8629, 0.7954]], "relaxed_in": "r²SCAN", "starting_structure": "a calculated one from the Alexandria database"}, "ground_state": {"method": "r²SCAN", "program": "our DFT code", "energy_above_hull_meV_per_atom": 22, "magnetic_order": "none"}, "run_times": {"this_property": ["Our DFT code, r²SCAN single point with Bader charges (10 atoms, 384 k-points): 11 s on 4 vCPUs (Intel Xeon)."]}}